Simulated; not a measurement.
{"material": "amorphous SiO₂/largely crystalline HfO₂ with an oxide layer of 75% Pm and 25% Lu", "family": "dipole layers between amorphous silica and largely crystalline hafnia", "design": {"dopant": "Pm", "codopant": "Lu", "share": 25}, "added_cations_1e14_per_cm2": {"Lu": 1.81, "Pm": 5.44}, "method": "Learned potentials made this structure. NEP89 quenched the two films, and PET-MAD relaxed them, and then, with every mass set to 25 u, melted the middle of the stack at 5000 K, held it at 3200 K for 4.5 ps, cooled it to 1400 K in 9 ps and then to 100 K, and relaxed it. r²SCAN in our DFT code at 500 eV (PAW, Γ point, dipole correction) then relaxed it for up to 12 steps, towards 0.12 eV/Å. Atoms tagged 0 stayed where the potentials put them, and those tagged 2 moved as one body. The undoped stacks' and crystalline oxides' values were calculated beforehand in our DFT code, with the same PAW files. A threshold shift is the vacuum step of a blank, which is the same stack with a layer of HfO₂, less this stack's. The learned potential is poor for open 4f shells, so it melted La in place of Pm, and only the DFT relaxation tells the two apart. There Pm is trivalent, with its 4f electrons held in the core, so their levels are left out of the gap.", "check_against_measurements": "This method missed its check: for six elements, differences between mean shifts were 0.32 V off, where 0.25 was allowed and predicting no change gives 0.44. That supports a large change's direction, and not its size. The other quantities are unchecked. No measured shift was compared for Lu. No measured shift was compared for Pm.", "limits": "There is no silicon channel, gate metal or fixed charge, and the layer was put at the interface by hand. The potentials have no explicit long-range electrostatics. PET-MAD's energies favour large dipoles more than r²SCAN's do, so it probably exaggerates differences between layers. The slab's free faces can set its gap. The melt's height is fixed by an assumed volume for each oxide, which the added thickness mostly repeats.", "note": "This is one small glass. Its step scatters from glass to glass by 0.6 to 1.2 V, depending on the layer, so only the mean of many is a prediction. A state's shares are as our DFT code divides it among the atoms, and another division would give other shares.", "caution": "Some of these results are doubtful; see the notes after them.", "zero_of_the_shifts": "The blank only adds HfO₂ to HfO₂, which should shift nothing, yet its vacuum step lies 0.26 ± 0.05 V from that of the stack with no layer, for an unknown cause. So the zero of these shifts is unsure by about that much, and those from the blank were mostly more negative than the measured ones.", "threshold_shift_of_all_cells_V": {"mean": -0.465, "standard_error": 0.071, "cells": 128, "mean_from_the_stack_with_no_layer": -0.201}, "r2SCAN": {"vacuum_step_hafnia_less_silica_eV": -1.894, "slab_gap_eV": 3.718, "highest_filled_state_shares": {"Si": 0.03, "O": 0.95, "Hf": 0.0, "Pm": 0.02, "Lu": 0.0}, "lowest_empty_state_shares": {"Si": 0.0, "O": 0.39, "Hf": 0.61, "Pm": 0.0, "Lu": 0.0}, "threshold_shift_V": 0.028, "largest_force_left_eV_per_angstrom": 0.11, "dopants": {"Lu": {"effective_coordination_number": 5.07, "oxygen_bond_angstrom": 2.198, "share_of_its_oxygens_on_Si": 0.58, "share_of_its_oxygens_on_Hf": 0.42}, "Pm": {"effective_coordination_number": 5.42, "oxygen_bond_angstrom": 2.381, "share_of_its_oxygens_on_Si": 0.74, "share_of_its_oxygens_on_Hf": 0.37}}, "Si_O_Si_bridges": 38, "oxygens_on_one_Si": 20, "O_O_bonds": 0}, "structure_from_the_learned_potentials": {"cell_angstrom": [10.5, 10.5, 29.0], "elements": "Si O O O O Si O Si O O O O O O O O Si O O O O Si Si O Si Si Si Si O O O O O O O O O Si O O O Si Si O O O Si O Si Si Si Si O O Si O O O O O O O Si Si O O Si Si O Si O O O O O O O Hf O O O O O O Hf Hf Hf Hf Hf Hf Hf O O Hf Hf Hf Hf Hf Hf Hf Hf Hf Hf O O O O O Hf O O O Hf O O Hf O O O O O O O O O O O O O Hf O O Hf O O O O O Hf O O O O O O Pm O O O Pm O O Pm O Pm O Lu Pm O O O Lu Pm O", "tags": "00000110011001011111111110001000100000011011111001110100100101001111111022111212111212111222212111111221221221112122111222122212221122221112211211111111111111111111", "positions_angstrom": [[9.438, 1.567, 7.168], [3.667, 6.087, 7.328], [10.252, 8.343, 5.548], [7.912, 2.169, 7.321], [0.241, 3.894, 8.449], [0.754, 9.508, 10.656], [6.117, 3.262, 11.46], [0.986, 3.529, 7.076], [6.335, 0.138, 7.083], [2.99, 6.892, 11.423], [5.992, 0.673, 11.099], [3.45, 8.221, 8.851], [4.907, 9.695, 5.191], [1.322, 1.69, 13.653], [9.073, 8.654, 8.047], [9.035, 2.128, 16.292], [6.148, 5.755, 14.863], [8.959, 7.401, 12.688], [10.406, 5.12, 10.925], [4.691, 9.382, 12.458], [1.944, 5.601, 9.417], [7.647, 7.832, 11.823], [9.094, 0.907, 15.176], [9.913, 10.415, 10.628], [0.259, 5.244, 9.388], [6.342, 1.71, 7.438], [2.511, 9.424, 8.261], [1.383, 8.343, 5.751], [0.046, 2.27, 11.381], [2.467, 2.821, 7.198], [5.47, 8.047, 7.131], [5.261, 2.635, 6.622], [5.996, 7.4, 14.763], [9.355, 0.16, 6.388], [1.267, 4.969, 6.402], [10.402, 2.577, 6.312], [9.43, 6.233, 8.788], [3.481, 10.419, 5.603], [10.253, 1.352, 8.562], [1.82, 10.128, 9.537], [4.756, 6.26, 9.454], [2.72, 5.62, 6.081], [3.357, 5.828, 10.271], [6.339, 6.968, 11.956], [5.951, 2.066, 8.983], [7.371, 9.339, 12.498], [0.022, 2.452, 13.061], [7.583, 8.795, 5.802], [6.082, 9.27, 6.267], [6.591, 2.044, 10.472], [6.056, 10.281, 12.454], [9.286, 7.732, 9.321], [2.229, 6.995, 5.317], [8.203, 1.962, 10.294], [9.071, 9.065, 6.458], [2.196, 9.582, 5.032], [10.4, 10.446, 15.402], [1.453, 8.596, 7.357], [3.56, 4.339, 5.415], [8.024, 8.002, 10.258], [3.37, 10.364, 7.243], [0.186, 8.043, 10.158], [4.518, 7.212, 8.14], [3.714, 2.834, 6.101], [7.876, 10.338, 15.34], [4.019, 2.896, 13.196], [1.722, 7.172, 15.374], [4.874, 3.931, 12.3], [3.87, 4.534, 11.159], [9.741, 1.465, 10.187], [7.712, 5.388, 14.804], [3.457, 1.497, 5.172], [0.232, 9.8, 21.941], [3.736, 2.026, 22.149], [3.781, 3.27, 18.344], [7.244, 0.812, 18.109], [1.971, 0.846, 20.128], [7.235, 0.554, 23.53], [5.706, 5.726, 19.747], [7.231, 9.8, 21.943], [0.562, 6.403, 19.059], [7.293, 8.44, 18.32], [1.946, 3.711, 20.184], [5.483, 6.961, 23.961], [7.261, 4.529, 19.919], [3.734, 0.552, 23.528], [8.976, 2.0, 18.386], [0.255, 10.11, 19.831], [2.001, 7.591, 18.154], [1.983, 8.391, 22.426], [8.984, 3.144, 22.445], [8.982, 4.518, 23.915], [1.984, 1.704, 23.965], [9.204, 7.46, 18.603], [5.484, 8.391, 22.425], [1.887, 2.224, 18.496], [3.576, 10.025, 19.706], [5.665, 2.182, 18.364], [1.764, 0.318, 16.051], [3.888, 4.624, 19.852], [7.195, 9.934, 19.74], [7.232, 5.811, 23.54], [3.733, 5.811, 23.539], [1.916, 6.133, 16.623], [8.982, 6.96, 23.961], [5.482, 9.765, 23.892], [5.196, 2.017, 16.444], [1.981, 4.518, 23.914], [5.484, 3.143, 22.446], [5.463, 8.652, 20.276], [0.073, 3.541, 18.228], [5.534, 3.273, 20.295], [0.233, 5.81, 23.538], [0.254, 0.957, 18.198], [3.731, 4.551, 21.96], [0.234, 0.554, 23.529], [2.734, 6.932, 14.154], [7.314, 3.413, 18.251], [8.939, 0.631, 19.938], [0.232, 4.552, 21.959], [5.483, 4.519, 23.914], [7.234, 4.553, 21.959], [2.92, 0.501, 17.854], [0.234, 2.029, 22.15], [8.986, 9.763, 23.894], [1.982, 6.96, 23.959], [5.31, 5.213, 16.144], [3.733, 7.274, 22.144], [0.232, 7.274, 22.142], [8.984, 8.39, 22.426], [8.98, 6.67, 16.836], [5.304, 0.619, 19.617], [1.985, 3.143, 22.445], [8.984, 1.703, 23.967], [7.233, 7.274, 22.143], [7.235, 2.029, 22.151], [8.998, 3.301, 20.298], [3.801, 8.682, 18.15], [0.072, 4.693, 19.861], [5.486, 1.703, 23.968], [1.984, 9.766, 23.894], [0.2, 8.798, 18.267], [8.99, 8.674, 20.32], [3.728, 9.799, 21.941], [1.47, 9.372, 12.06], [9.674, 4.592, 15.694], [3.288, 0.15, 14.859], [8.738, 5.836, 19.746], [1.892, 2.357, 16.426], [5.513, 10.412, 15.706], [5.858, 0.752, 13.709], [9.205, 1.668, 13.716], [3.042, 0.701, 12.62], [0.224, 6.903, 14.749], [3.718, 3.61, 15.516], [3.356, 6.253, 18.953], [5.369, 7.374, 18.553], [0.726, 6.584, 12.385], [1.871, 8.592, 16.209], [1.984, 8.683, 20.18], [0.026, 3.993, 13.611], [4.502, 7.34, 12.876], [8.564, 8.03, 14.923], [5.263, 5.074, 13.506]]}, "structure_after_r2SCAN": {"cell_angstrom": [10.5, 10.5, 29.0], "elements": "Si O O O O Si O Si O O O O O O O O Si O O O O Si Si O Si Si Si Si O O O O O O O O O Si O O O Si Si O O O Si O Si Si Si Si O O Si O O O O O O O Si Si O O Si Si O Si O O O O O O O Hf O O O O O O Hf Hf Hf Hf Hf Hf Hf O O Hf Hf Hf Hf Hf Hf Hf Hf Hf Hf O O O O O Hf O O O Hf O O Hf O O O O O O O O O O O O O Hf O O Hf O O O O O Hf O O O O O O Pm O O O Pm O O Pm O Pm O Lu Pm O O O Lu Pm O", "tags": "00000110011001011111111110001000100000011011111001110100100101001111111022111212111212111222212111111221221221112122111222122212221122221112211211111111111111111111", "positions_angstrom": [[9.438, 1.567, 7.168], [3.667, 6.087, 7.328], [10.252, 8.343, 5.548], [7.912, 2.169, 7.321], [0.241, 3.894, 8.449], [0.671, 9.501, 10.61], [5.97, 2.989, 11.526], [0.986, 3.529, 7.076], [6.335, 0.138, 7.083], [2.927, 6.742, 11.348], [6.346, 0.425, 10.883], [3.45, 8.221, 8.851], [4.907, 9.695, 5.191], [1.261, 1.178, 13.656], [9.073, 8.654, 8.047], [8.62, 1.853, 15.923], [5.891, 5.518, 14.816], [8.802, 7.1, 12.484], [10.488, 5.097, 10.91], [4.594, 9.187, 11.922], [1.939, 5.586, 9.291], [7.468, 7.509, 11.67], [8.863, 0.619, 14.868], [9.816, 10.387, 10.589], [0.265, 5.243, 9.362], [6.342, 1.71, 7.438], [2.511, 9.424, 8.261], [1.383, 8.343, 5.751], [0.206, 2.118, 11.354], [2.467, 2.821, 7.198], [5.47, 8.047, 7.131], [5.261, 2.635, 6.622], [5.903, 7.168, 14.624], [9.355, 0.16, 6.388], [1.267, 4.969, 6.402], [10.402, 2.577, 6.312], [9.43, 6.233, 8.788], [3.481, 10.419, 5.603], [10.253, 1.352, 8.562], [1.776, 10.112, 9.532], [4.743, 6.227, 9.427], [2.72, 5.62, 6.081], [3.334, 5.72, 10.177], [6.18, 6.614, 11.822], [5.965, 2.047, 8.99], [7.157, 8.962, 12.464], [0.058, 2.118, 13.025], [7.583, 8.795, 5.802], [6.082, 9.27, 6.267], [6.654, 1.953, 10.454], [5.976, 10.025, 12.161], [9.192, 7.706, 9.3], [2.229, 6.995, 5.317], [8.272, 2.103, 10.313], [9.071, 9.065, 6.458], [2.196, 9.582, 5.032], [10.122, 10.136, 15.205], [1.453, 8.596, 7.357], [3.56, 4.339, 5.415], [7.839, 7.873, 10.137], [3.37, 10.364, 7.243], [0.074, 8.036, 10.159], [4.518, 7.212, 8.14], [3.714, 2.834, 6.101], [7.635, 10.056, 14.953], [3.707, 2.714, 13.059], [1.433, 6.853, 15.112], [4.677, 3.724, 12.235], [3.83, 4.38, 11.006], [9.756, 1.461, 10.17], [7.37, 4.921, 14.771], [3.457, 1.497, 5.172], [-0.312, 9.523, 21.544], [3.192, 1.749, 21.753], [3.281, 3.112, 17.928], [6.623, 0.504, 17.611], [1.489, 0.546, 19.75], [6.691, 0.277, 23.133], [5.182, 5.458, 19.297], [6.687, 9.522, 21.546], [0.038, 6.166, 18.733], [6.769, 8.137, 17.878], [1.4, 3.424, 19.772], [4.939, 6.683, 23.564], [6.717, 4.256, 19.525], [3.19, 0.275, 23.132], [8.403, 1.744, 17.974], [-0.284, 9.895, 19.459], [1.481, 7.362, 17.863], [1.439, 8.114, 22.029], [8.44, 2.867, 22.049], [8.438, 4.241, 23.518], [1.441, 1.427, 23.568], [8.691, 7.218, 18.229], [4.94, 8.113, 22.029], [1.411, 1.939, 18.119], [3.119, 9.72, 19.332], [5.077, 1.918, 18.011], [1.561, 0.1, 15.546], [3.358, 4.396, 19.477], [6.614, 9.604, 19.322], [6.689, 5.533, 23.143], [3.189, 5.534, 23.143], [1.547, 5.739, 16.298], [8.439, 6.682, 23.564], [4.938, 9.488, 23.496], [4.698, 1.895, 16.051], [1.437, 4.241, 23.518], [4.941, 2.865, 22.05], [4.946, 8.359, 19.871], [-0.532, 3.39, 17.746], [4.979, 3.012, 19.917], [-0.311, 5.533, 23.142], [-0.267, 0.81, 17.934], [3.188, 4.273, 21.564], [-0.31, 0.277, 23.132], [2.54, 6.702, 13.962], [6.739, 3.1, 17.892], [8.33, 0.342, 19.482], [-0.312, 4.275, 21.562], [4.939, 4.242, 23.517], [6.69, 4.275, 21.563], [2.549, 0.302, 17.506], [-0.31, 1.752, 21.753], [8.442, 9.486, 23.497], [1.438, 6.683, 23.562], [4.911, 5.248, 16.118], [3.19, 6.997, 21.747], [-0.312, 6.996, 21.745], [8.44, 8.112, 22.029], [8.738, 6.51, 16.432], [4.812, 0.366, 19.309], [1.441, 2.866, 22.049], [8.44, 1.425, 23.571], [6.689, 6.996, 21.746], [6.692, 1.751, 21.754], [8.469, 3.024, 19.902], [3.319, 8.404, 17.787], [-0.47, 4.423, 19.439], [4.942, 1.426, 23.571], [1.441, 9.488, 23.497], [-0.322, 8.592, 17.935], [8.422, 8.399, 19.944], [3.185, 9.522, 21.544], [1.392, 9.265, 12.003], [9.454, 4.391, 15.475], [3.22, -0.41, 14.604], [8.189, 5.538, 19.262], [1.544, 2.124, 16.093], [5.407, 10.35, 15.454], [5.54, 0.511, 13.354], [9.146, 1.337, 13.417], [3.106, 0.447, 12.533], [-0.022, 6.619, 14.404], [3.276, 3.563, 15.329], [2.821, 6.023, 18.63], [4.848, 6.979, 17.918], [0.697, 6.718, 12.192], [1.458, 8.268, 15.939], [1.473, 8.408, 19.8], [0.11, 3.571, 13.714], [4.407, 7.227, 12.777], [8.375, 7.825, 14.607], [4.968, 4.845, 13.501]]}, "notes_on_the_results": {"known_limit": "Where our DFT code holds a lanthanide's 4f shell in the core, it uses pslibrary's PAW files with an added f projector. That projector was set by agreement with VASP, so a repeat in VASP isn't wholly independent. "}, "run_times": ["melt and quench of 2 cells with the learned potential PET-MAD, 64 runs (164 atoms): 3,929 to 6,379 s each on 4 vCPUs (AMD EPYC).", "r²SCAN relaxation in our DFT code, 128 runs (164 atoms): 197 to 1,053 s each on 16 vCPUs (AMD EPYC, Intel Xeon).", "HSE06 single point in our DFT code, 4 runs (164 atoms): 778 to 956 s each on 16 vCPUs (AMD EPYC, Intel Xeon)."]}